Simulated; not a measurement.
{"formula": "ZnInMoF6", "space_group": "P312", "property": "band gap and magnetic moments under pressure", "method": {"name": "r²SCAN+U (U = 2.7 eV on Mo), from cells of slightly less and more volume with the shape and atoms relaxed, at 0 K", "program": "dft", "known_error": "In our tests of r²SCAN on nine mostly stiff crystals without moments, the gap's dE/d ln V was on average 1.0 eV from the measured one and its dE/dP 7 meV per GPa, though a soft crystal's error per GPa can be many times that, and those tests say nothing of a magnet's slopes."}, "notes": ["The remaining notes are on the crystal's structure and ground state.", "The gap in r²SCAN+U may be too narrow, but a U on Mo or W can also open a gap in a crystal that is really a metal.", "r²SCAN+U can choose the wrong magnetic order, or give one to a crystal that really has none."], "caution": "Some of these results are doubtful; see the notes after them.", "structure": {"cell": {"a": 5.499, "c": 5.883}, "sites": [["Zn", "1a", 0, 0, 0], ["In", "1d", "1/3", "2/3", 0.5], ["Mo", "1e", "2/3", "1/3", 0], ["F", "6l", 0.3293, 0.0308, 0.1842]], "relaxed_in": "r²SCAN+U (U = 2.7 eV on Mo)", "starting_structure": "a calculated one from the Alexandria database"}, "values": {"gap_slope_with_pressure_meV_per_GPa": null, "gap_slope_with_log_volume_eV": null, "least_direct_gap_slope_with_log_volume_eV": null, "log_moment_slope_with_log_volume": 0.0, "hydrostatic_bulk_modulus_GPa": 34.2}, "ground_state": {"method": "r²SCAN+U", "program": "dft", "energy_above_hull_meV_per_atom": 63, "band_gap_eV": 3.61, "magnetic_order": "ferromagnetic", "kind_of_order_is_decided_in_this_method": false}, "notes_on_the_results": {"notes": ["With 2% less and more volume (steps of 0.02 in ln V), and the shape and atoms relaxed, in the same magnetic order, the pressure changes by +0.72 and −0.65 GPa, which is a bulk modulus of 34.2 GPa. Each 1% of volume changes a by 0.13% and c by 0.75%.", "The r²SCAN+U gap changes by −31 meV when squeezed and by +12 meV when stretched. Those make no single slope. The squeezed side alone gives a dE/d ln V of 1.55 eV and the stretched side 0.62, and neither counts as a result.", "The least direct gap changes by −47 meV when squeezed and by +24 meV when stretched. Those make no single slope. The squeezed side alone gives a dE/d ln V of 2.35 eV and the stretched side 1.20, and neither counts as a result.", "The integral of the spin density's size, which is 0.34 μB per atom, changes by −0.01% when squeezed and by +0.01% when stretched, so d ln m/d ln V is 0.00. The net moment doesn't change.", "The remaining notes are on the crystal's structure and ground state.", "The lowest calculated mixture of competing phases rests on the fitted energy of Mo, with which that metal's compounds are usually off by 0.1 eV for each of its atoms, and seldom by over 0.3. Alloys and other metal-rich compounds of Mo are left out in r²SCAN+U, and one of them might lower the mixture.", "The magnetic order is undecided, since the lowest states are too close to rank with confidence.", "The gap depends on the order: in r²SCAN+U and on the same k-points, another state, with opposed spins and no net moment, has a gap that is 0.21 eV wider."]}, "run_times": {"this_property": ["r²SCAN+U relaxation in a fixed cell, 5 runs (9 atoms, 7×7×7 k-mesh, spin-polarised): from 9 s (1 step) to 23 s (4 steps) on 16 vCPUs (AMD EPYC), summing to 72 s.", "r²SCAN+U single point with band energies, 3 runs (9 atoms, 7×7×7 k-mesh, bands at 43 k-points, spin-polarised): 10 to 13 s each on 16 vCPUs (AMD EPYC), summing to 34 s.", "Together these used 28 vCPU-minutes."]}}